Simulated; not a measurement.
{"formula": "CsCeSnS4", "space_group": "P2_1/m", "property": "effective masses", "method": {"name": "r²SCAN+rVV10 without spin–orbit coupling or phonons, as the bare bands' conductivity masses, averaged over each edge's carriers at 300 K", "program": "The DFT code and BoltzTraP2 26.3.1"}, "notes": ["A carrier's mass is the harmonic mean over directions.", "The distance to the next band is the least at one k-point, among the states within 0.1 eV of the edge.", "Spin–orbit coupling on its heavy atoms can change the masses markedly.", "The moments are held in their order, which a real crystal may have lost at 300 K. Another order, even of nearly the same energy, can halve or double a heavy mass.", "Values are capped at 50 mₑ. A heavier mass is only rough, and the interpolation's noise can make it far too light.", "The remaining notes are on the crystal's structure and ground state.", "r²SCAN leaves the 4f electron of trivalent Ce at the Fermi level, which can make an insulator a metal. A partly filled 4f shell has several states in r²SCAN, and a calculation can end in one that is up to 0.1 eV per atom above the lowest.", "r²SCAN+rVV10 can choose the wrong magnetic order, or give one to a crystal that really has none."], "caution": "Some of these results are doubtful; see the notes after them.", "structure": {"cell": {"a": 6.83, "b": 6.879, "c": 9.438, "beta": 108.36}, "sites": [["Cs", "2e", 0.246, 0.25, 0.4418], ["Ce", "2e", 0.2712, 0.25, 0.9457], ["Sn", "2e", 0.7236, 0.25, 0.8302], ["S", "2e", 0.9267, 0.25, 0.669], ["S", "2e", 0.9471, 0.25, 0.0812], ["S", "4f", 0.4838, 0.5134, 0.7983]], "relaxed_in": "r²SCAN+rVV10", "starting_structure": "a calculated one from the Alexandria database"}, "values": {"electron_mass_mₑ": "over 50", "electron_masses_by_direction_mₑ": {"at 2° from a": "over 50", "along b": "over 50", "at 2° from the normal to the ab plane": "over 50"}, "electron_density_of_states_mass_mₑ": 23, "effective_density_of_conduction_states_at_300_K_per_cm3": 2.7e+21, "distance_to_the_next_conduction_band_of_its_spin_eV": 0.0, "hole_mass_mₑ": "over 50", "hole_masses_by_direction_mₑ": {"along a": "over 50", "normal to the ab plane": "over 50", "along b": "over 50"}, "hole_density_of_states_mass_mₑ": 21, "effective_density_of_valence_states_at_300_K_per_cm3": 2.3e+21, "distance_to_the_next_valence_band_of_its_spin_eV": 0.01}, "ground_state": {"method": "r²SCAN+rVV10", "program": "dft", "energy_above_hull_meV_per_atom": 20, "magnetic_order": "antiferromagnetic"}, "notes_on_the_results": {"notes": ["Electrons: 75 mₑ at 2° from a, 290 along b and 1300 at 2° from the normal to the ab plane, with a harmonic mean of 170. Their density-of-states mass, with all bands and valleys, is 22.6 mₑ. At the edge's own wavevector, the next band of its spin lies 0.02 eV higher. Among the states within 0.1 eV of the edge, that vertical distance falls to zero.", "Holes: 51 mₑ along a, 1700 normal to the ab plane and 1900 along b, with a harmonic mean of 150. Their density-of-states mass, with all bands and valleys, is 20.5 mₑ. At the edge's own wavevector, the next band of its spin lies 0.01 eV lower. Among the states within 0.1 eV of the edge, that vertical distance is no smaller.", "HSE06 puts a band edge in another valley, so the masses may differ from these.", "The gap of these bands, 0.99 eV, is well under HSE06's, 3.11, so their edges may be other states than the real ones, or have other shapes.", "The conduction band may be cerium's 4f, which r²SCAN misplaces.", "The magnetic cell is twice as large as the crystal's primitive cell. That folds the bands, so the next band can be the same one, brought from another wavevector.", "The remaining notes are on the crystal's structure and ground state.", "Beside the open 4f shell of trivalent Ce, the gap in r²SCAN+rVV10 usually opens at the 4f levels, and one of this size was typically a third of HSE06's in our tests."], "on_the_method": {"known_error": "We have no test on magnets or on bands as narrow as its electrons' and holes', whose masses depend strongly on the functional, and whose real carriers often hop as small polarons."}}, "run_times": {"this_property": ["r²SCAN+rVV10 single point with band energies, 5 runs (28 atoms, 48 k-points, spin-polarised): from 78 s (bands at 2 k-points) to 11 min (bands at 320 k-points) on 16 vCPUs (Intel Xeon), summing to 27 min.", "BoltzTraP2, band interpolation and Boltzmann transport (28 atoms, 18 bands, 59 irreducible k-points): 4 s on 4 vCPUs (Intel Xeon).", "Together these used 7.1 vCPU-hours."]}}